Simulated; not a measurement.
{"formula": "Nb4C2BiAs", "space_group": "P-6m2", "property": "orbital make-up of the electronic states", "method": {"name": "r²SCAN, with Löwdin's projections of the states", "program": "our DFT code", "known_error": "In our tests on 61 crystals, our DFT code and VASP agreed within 0.05 eV on a centre and 1 point on a share nine times in ten, but another choice of orbitals often changes a share by 10 to 60% of itself, and typically moves a centre by 0.1 eV, or by 0.3 for an early metal's d and 0.7 for a metal's p."}, "notes": ["Our DFT code projects the states on free atoms' orbitals, made orthogonal by Löwdin's method, and our own script averages over energy, so counts and shares are approximate.", "A shell's centre is the mean energy of the middle 80% of its filled states, over all its element's atoms, and its marks are the means around their 10% and 90% points. Its count includes its share of the bonds, so a formally empty shell has one too.", "Energies are from the Fermi level, and states are counted down to −17 eV. A shell may have gaps between its marks, so its centre is a mean and needn't be a level. Weight in a distant band can pull a mark far out, and the centre too.", "Densities of states are of both spins, and are converged to about 5%, except beside narrow peaks and in dips. Those at the Fermi level are averaged over about 0.1 eV, so beside a steep edge they take in its tail.", "The rest of the states lies in shells that aren't named, such as most elements' outer s, or in no orbital, as between the atoms. Most metals' empty p shells aren't projected on, so their neighbours' counts and shares take in part of that weight.", "These states are calculated without spin–orbit coupling, which would split Bi 6p."], "structure": {"cell": {"a": 3.364, "c": 12.689}, "sites": [["Nb", "2g", 0, 0, 0.356], ["Nb", "2h", "1/3", "2/3", 0.1828], ["C", "2i", "2/3", "1/3", 0.265], ["Bi", "1a", 0, 0, 0], ["As", "1d", "1/3", "2/3", 0.5]], "relaxed_in": "r²SCAN", "starting_structure": "a calculated one from the Open Quantum Materials Database"}, "values": {"filled_shells": {"Nb 4d": {"electrons_per_atom": 4.1, "centre_eV": -3.45, "lower_mark_eV": null, "upper_mark_eV": -0.7}, "C 2p": {"electrons_per_atom": 3.2, "centre_eV": -4.62, "lower_mark_eV": -6.1, "upper_mark_eV": -3.0}, "Bi 6s": {"electrons_per_atom": 1.7, "centre_eV": -11.85, "lower_mark_eV": -13.7, "upper_mark_eV": -7.4}, "Bi 6p": {"electrons_per_atom": 3.3, "centre_eV": -3.83, "lower_mark_eV": -7.1, "upper_mark_eV": -1.0}, "As 4s": {"electrons_per_atom": 1.5, "centre_eV": -11.88, "lower_mark_eV": -13.1, "upper_mark_eV": -9.0}, "As 4p": {"electrons_per_atom": 3.6, "centre_eV": -3.95, "lower_mark_eV": -6.3, "upper_mark_eV": -1.6}}, "states_at_the_fermi_level_per_eV_per_atom": 0.42, "mean_states_per_eV_per_atom_in_ranges_from_the_fermi_level": {"−1.5 to 0 eV": 0.39, "−0.3 to 0 eV": 0.39, "0 to 0.3 eV": 0.44, "0 to 1.5 eV": 0.57}, "shares_at_the_fermi_level_percent": {"Nb 4d": 80, "Bi 6p": 8, "C 2p": 5, "As 4p": 3, "Bi 6s": 1, "the rest": 4}, "states_at_the_fermi_level_per_eV_per_atom_of_its_element": {"Nb 4d": 0.67, "C 2p": 0.082, "Bi 6s": 0.017, "Bi 6p": 0.26, "As 4s": 0.013, "As 4p": 0.11}}, "ground_state": {"method": "r²SCAN", "program": "our DFT code", "energy_above_hull_meV_per_atom": 84, "magnetic_order": "none"}, "notes_on_the_results": {"notes": ["Part of Nb 4d lies far down, among the s bands, which pull its lower mark down to −8.5 eV, so that isn't given as a value.", "Within 1.5 eV of the Fermi level the density of states, per eV and atom and averaged over about 0.1 eV, is highest (0.84) at the upper end of that range. Within 1.5 eV of the Fermi level it is lowest (0.31) at the lower end of that range."]}, "run_times": {"this_property": ["Our DFT code, r²SCAN single point with density of states (8 atoms, 432 k-points, 2,904-point k-mesh for the density of states): 98 s on 4 vCPUs (Intel Xeon)."]}}